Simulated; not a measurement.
{"formula": "BiAsO4", "space_group": "P2_1/c", "property": "doping limits", "method": {"name": "r²SCAN supercells of the charged native defects, at one k-point, corrected for their size, and set against HSE06's band edges", "program": "VASP 6.6.1, with our DFT code for the band edges and the permittivity, and pydefect 0.10.1 for the correction", "known_error": "Where two crystals' limits differed by 0.75 eV or more, the one with the lower value had reached the higher measured carrier density in 26 of 26 p-type pairs, mostly against three oxides, and 36 of 47 n-type ones, and in wide gaps the limits can be too hopeful by 0.7 eV or more."}, "notes": ["The limits are from vacancies of Bi, As and O; the vacancy of a whole AsO₄ ion; interstitial Bi, As and O; the antisites O on Bi, O on As, Bi on O, As on O, As on Bi and Bi on As. Of the sites of O, only three were calculated. Net charges are in brackets, with any spin. With its electrons paired, each is taken at its usual charges, or, if it has none, at growing charges of both signs, up to one that is too great for it, and beyond 4 only as far as its ions' full charges lead. Unpaired electrons are tried where one of those states has a level for them. A listed state needn't be the defect's stable one anywhere in the gap, and at a high charge may include carriers that the host traps beside it. No molecular ion was calculated as an interstitial. The supercell has 72 atoms, and its images lie 9.9 Å apart. There, at one mean-value k-point, away from Γ, VASP relaxed 143 defect structures with PBEsol, and then, with r²SCAN, each defect's best at each charge that it held. A relaxation stops, often at its first step in the second functional, once it is predicted to gain under 4 meV more in the first or 8 meV in the second, and that gain is counted. One that runs out of steps may have up to 50 meV left. The size correction (after Kumagai and Oba) uses a static permittivity of 23 to 73 by axis.", "A limit is the Fermi level at which the first of these native defects costs nothing, and says nothing of whether a dopant dissolves or is shallow.", "The remaining notes are on the crystal's structure and ground state.", "With spin–orbit coupling a gap in r²SCAN is usually too narrow, so it needn't be nearer the real one than the gap without."], "caution": "Some of these results are doubtful; see the notes after them.", "values": {"host_band_gap_eV": 4.82, "p_type_limit_above_valence_band_eV": 1.63, "n_type_limit_below_conduction_band_eV": null, "growth_for_these_limits": "the best for each doping"}, "structure": {"cell": {"a": 6.744, "b": 7.206, "c": 8.301, "beta": 126.66}, "sites": [["Bi", "4e", 0.1971, 0.1323, 0.2824], ["As", "4e", 0.3137, 0.6636, 0.202], ["O", "4e", 0.1347, 0.6433, 0.6124], ["O", "4e", 0.1629, 0.5035, 0.2372], ["O", "4e", 0.3599, 0.6018, 0.0267], ["O", "4e", 0.3878, 0.2076, 0.1084]], "relaxed_in": "r²SCAN", "starting_structure": "a measured one from the Crystallography Open Database"}, "ground_state": {"method": "r²SCAN", "program": "our DFT code", "energy_above_hull_meV_per_atom": 0, "magnetic_order": "none"}, "notes_on_the_results": {"notes": ["Aligned by the mean electrostatic potential, HSE06's valence-band top lies 0.63 eV below r²SCAN's, and its conduction-band bottom 0.27 eV above r²SCAN's, whose gap is 3.92 eV with the supercell's settings. These values leave out spin–orbit coupling, which narrows the ground state's gap by 0.48 eV. HSE06 can make a gap this wide too narrow, and both limits too hopeful. In our tests the limits were up to 0.7 eV too hopeful in main-group oxides and nitrides, and the gaps fell shortest in salts, while those of titanates and a tantalate were about right. The chemical potentials are bounded by the crystal's competing phases, calculated in our DFT code with r²SCAN at 0 K, and by O₂ at 1000 K and 1 bar, with free energies from CODATA and the NIST-JANAF tables. Any lower form of its own formula is ignored.", "p-type limit: 1.63 eV, counted from the valence-band top into the gap. With the Fermi level there, the AsO₄ vacancy (3+) costs nothing. This is in the growth that favours p-type doping most, with chemical potentials, counted from the elements at 0 K, of −2.66 eV for Bi, −1.51 eV for As and −1.10 eV for O, in equilibrium with O₂ gas at 1000 K and 1 bar and solid AsO₂ from the Materials Project.", "In that growth, with the Fermi level at the valence-band top, the formation energies, in the order in which the donors would pin it, are −4.89 eV for the AsO₄ vacancy (3+), −2.95 eV for the O vacancy (2+), −7.08 eV for interstitial As (5+), −6.80 eV for As on O (5+), −9.24 eV for As on O (7+), −3.93 eV for interstitial As (3+), −6.19 eV for Bi on O (5+), −7.41 eV for As on O (6+, spin 1/2), −4.88 eV for the AsO₄ vacancy (4+, spin 1/2), −4.66 eV for interstitial As (4+, spin 1/2), −4.51 eV for As on O (4+, spin 1/2), −3.02 eV for As on O (3+), −2.83 eV for interstitial Bi (3+), −3.41 eV for interstitial Bi (4+, spin 1/2), −3.21 eV for Bi on O (4+, spin 1/2), −0.62 eV for the O vacancy (+, spin 1/2), −1.19 eV for As on Bi (2+), −2.98 eV for interstitial Bi (5+), −1.75 eV for Bi on O (3+), −0.17 eV for interstitial As (2+, spin 1/2), 0.13 eV for As on O (2+, spin 1/2), 0.14 eV for As on Bi (+, spin 1/2), 0.67 eV for interstitial Bi (2+, spin 1/2), 1.36 eV for Bi on O (2+, spin 1/2), 6.24 eV for O on As (3+, spin 1), 2.45 eV for As on O (+), 7.16 eV for O on As (2+, spin 1/2), 3.76 eV for Bi on O (+), 8.00 eV for O on Bi (2+, spin 3/2), 8.49 eV for O on As (+) and 8.69 eV for O on Bi (+, spin 1). Where a defect costs more at a greater charge, by these energies it never takes that charge with the Fermi level in the gap. Around the AsO₄ vacancy (3+), its 6 nearest Bi (at first 3.18 to 3.85 Å away) move about 0.2 Å outwards, counted from where the ion's middle was.", "n-type limit: not settled, since the atoms didn't settle around one form of O on Bi (5−) and the whole cell rearranged around O on As (7−), which might pin first. The structures that did settle put it at 1.22 eV or more, counted from the conduction-band bottom into the gap. With the Fermi level at that value, the As vacancy (5−) costs nothing. This is with chemical potentials, counted from the elements at 0 K, of −0.77 eV for Bi, −0.38 eV for As and −1.86 eV for O, in equilibrium with solid As₂O₃ from the Materials Project and solid BiAsO₃ (structure by analogy). The limit depends on how stable solid BiAsO₃ really is, for which only a predicted structure was used.", "In that growth, with the Fermi level at the conduction-band bottom, the formation energies, in the order in which the acceptors would pin it, are −6.12 eV for the As vacancy (5−), −3.52 eV for the Bi vacancy (3−), −1.95 eV for interstitial O (2−), −1.63 eV for Bi on As (2−), −3.58 eV for O on As (5−), −2.84 eV for the As vacancy (4−, spin 1/2), −1.29 eV for As on O (3−), −2.10 eV for O on Bi (5−), −1.51 eV for O on As (4−, spin 1/2), 0.28 eV for O on Bi (4−, spin 1/2), 0.64 eV for O on Bi (3−), 0.80 eV for Bi on O (3−), 0.79 eV for As on O (2−, spin 1/2), 1.55 eV for O on As (3−), 1.13 eV for the Bi vacancy (2−, spin 1/2), 1.08 eV for interstitial O (−, spin 1/2), 1.18 eV for Bi on As (−, spin 1/2), 1.40 eV for As on O (−), 3.07 eV for O on Bi (2−, spin 1/2), 3.88 eV for O on As (2−, spin 1/2), 3.47 eV for Bi on O (−), 5.96 eV for O on Bi (−) and 7.42 eV for O on As (−). For a lower form of Bi on O (3−) and Bi on O (2−) there is only a rough estimate from PBEsol, by which each would pin the Fermi level later. Around the As vacancy (5−), its 4 nearest O (at first 1.67 to 1.72 Å away) move by 0.1 to 0.5 Å outwards.", "O on Bi (3+) is left out, since it doesn't hold that charge here, and takes electrons from the valence band or from distant atoms. Whether a defect holds a charge was tested only in PBEsol or r²SCAN, so a state that is left out might be held with the Fermi level between r²SCAN's band edge and HSE06's. A hole or an electron in a wide orbital that is made of a band's own states is taken to move with that band's edge from r²SCAN to HSE06. The formation energies above include that change, which is 0.63 eV for the AsO₄ vacancy (4+, spin 1/2), 1.26 eV for interstitial Bi (5+), 1.26 eV for O on Bi (+, spin 1), 1.26 eV for O on Bi (2+, spin 3/2) and 0.63 eV for the Bi vacancy (2−, spin 1/2).", "Another form of this crystal is 1 meV per atom lower, so this one may be unstable to a distortion that this supercell can't hold.", "The remaining notes are on the crystal's structure and ground state.", "Without spin–orbit coupling, a wide gap in r²SCAN of an oxide of Bi is typically within about 10% of the measured edge of absorption."]}, "run_times": {"this_property": ["Our DFT code, r²SCAN single point (24 atoms, 36 k-points): 14 s on 4 vCPUs (AMD EPYC).", "Our DFT code, HSE06 single point with band energies (24 atoms, 20 k-points, bands at 5 k-points): 2.2 min on 16 vCPUs (AMD EPYC).", "Our DFT code, r²SCAN single point with band energies (24 atoms, 60 k-points, bands at 4 k-points): 23 s on 4 vCPUs (AMD EPYC).", "Our DFT code, r²SCAN DFPT Γ-point phonons, permittivity and Born charges with their ground state (24 atoms, 36 k-points, further k-points of its own for the field's response): 76 s on 16 vCPUs (AMD EPYC).", "pydefect, finite-size charge corrections, 201 runs: 2 to 4 s each on 4 vCPUs, summing to 8.1 min.", "Our DFT code, r²SCAN DFPT permittivity and Born charges with their ground state (24 atoms, 36 k-points, further k-points of its own for the field's response): 29 s on 16 vCPUs (AMD EPYC).", "Our DFT code, RPA@r²SCAN dielectric matrix at one q-point with its ground state (24 atoms, 2 k-points, 1,350 empty bands, 150 eV screening cutoff): 41 s on 16 vCPUs (AMD EPYC).", "Our DFT code, DD-RSH-CAM single point (24 atoms, 20 k-points): 73 s on 16 vCPUs (AMD EPYC).", "Our DFT code, DD-RSH-CAM's screened stand-in single point with band energies (24 atoms, 20 k-points, bands at 5 k-points): 2.1 min on 16 vCPUs (AMD EPYC).", "Its runs, timed or not, include those on the perfect crystal, and any on an element, but not those behind its hull of competing phases."]}}